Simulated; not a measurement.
{"formula": "Tl2Hg3Se4", "space_group": "C2/c", "property": "the gap in a hybrid whose share of exact exchange follows the crystal's screening", "method": {"name": "a dielectric-dependent hybrid, starting from the crystal as relaxed in r²SCAN+rVV10", "program": "dft", "run_in": "DD-r²SCANH with spin–orbit coupling", "in_general": "DD-r²SCANH is r²SCAN with a share 1/ε∞ of exact exchange at every range. Elements beyond Ni bring spin–orbit coupling, except beside some lanthanides. Zero-point motion, narrowing wide gaps by up to 1 eV, is omitted. Allowing for both, over 39 solids (Riemelmoser et al., 2026, Nat. Commun. 17, 8323) its mean error was 0.1 eV for gaps under 4.5 eV and 0.4 above. HSE06 rivals it only below 2 eV. The DFT code gives the permittivity and the levels, and our own scripts find the band edges among them.", "caveats": ["This hybrid has no fitted number, but its authors chose r²SCAN as its base by agreement with measured band gaps, and this crystal may have been among those compared."]}, "values": {"band_gap_by_DD-r²SCANH_in_eV": 1.84, "excess_of_the_least_direct_gap_over_the_band_gap_by_DD-r²SCANH_in_eV": 0.08, "electronic_permittivity_by_r²SCAN": 9.98}, "structure": {"cell": {"a": 12.01, "b": 6.972, "c": 13.282, "beta": 116.2}, "sites": [["Tl", "8f", 0.1661, 0.0861, 0.0472], ["Hg", "4e", 0, 0.1349, 0.25], ["Hg", "8f", 0.0572, 0.3802, 0.6528], ["Se", "8f", 0.0987, 0.3597, 0.4325], ["Se", "8f", 0.1839, 0.1026, 0.7624]], "relaxed_in": "r²SCAN+rVV10", "starting_structure": "a measured one from the Crystallography Open Database"}, "notes_on_the_results": {"notes": ["The DFT code calculated the crystal as relaxed in r²SCAN+rVV10, with no atom moved, in the dielectric-dependent hybrid DD-r²SCANH, which here is r²SCAN with 10.0% exact exchange at every range.", "That share is the inverse of the electronic permittivity, which by perturbation theory in r²SCAN is 9.98, the mean of the principal values 9.22, 9.81 and 10.90.", "Band gap in DD-r²SCANH, with spin–orbit coupling: 1.84 eV, indirect, from a point near k = (0.81, 0.35, −0.29) to Γ. The least direct gap is 1.91 eV, at Γ. Without the coupling the band gap is 1.86 eV. The change that the coupling makes was found on a coarser k-mesh. Here k is in the reciprocal axes of the conventional cell."]}, "run_times": {"this_calculation": ["r²SCAN DFPT permittivity and Born charges with their ground state (18 atoms, 50 k-points, 50-point k-mesh for the density and further k-points of its own for the field's response): 3.9 min on 16 vCPUs (AMD EPYC).", "r²SCANh single point with band energies (18 atoms, 32 k-points, bands at 5 k-points): 2.2 min on 32 vCPUs (AMD EPYC).", "r²SCANh single point with band energies (18 atoms, 15 k-points, bands at 10 k-points): 4.1 min on 16 vCPUs (AMD EPYC).", "r²SCAN+SOC single point with band energies (18 atoms, 15 k-points, with a search for the band edges over many further k-points): 64 s on 16 vCPUs (Intel Xeon).", "r²SCANh+SOC single point with band energies (18 atoms, 15 k-points, bands at 2 k-points): 24 min on 8 vCPUs (AMD EPYC).", "Together these used 6.7 vCPU-hours."]}}